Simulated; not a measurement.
{"property": "hyperfine couplings of a paramagnetic defect, as ESR and ENDOR would see them", "host": "monoclinic HfO₂", "formula": "HfO2", "defect": "Al on a site of Hf next to La on a site of Hf", "symbol": "Al_Hf–La_Hf", "charge": -1, "spin_S": "1/2", "method": "Every coupling is calculated by DFT, and not measured, in the plane-wave PAW program VASP 6.6.1 (a patched build), with the tensors as in Szász, Hornos, Marsman and Gali (Phys. Rev. B 88, 075202). Each is under its method's name: the screened hybrid HSE06; DD-PBE0, an unscreened hybrid with a share of 1/ε∞ = 0.22 of exact exchange (with ε∞ from r²SCAN in our DFT code); the meta-GGA r²SCAN; or the GGA PBEsol. With less exact exchange a trapped carrier tends to spread further. The cell has 144 sites, on r²SCAN's lattice from our DFT code, with the Γ point alone, a cutoff of 400 eV and the PAW files Al_GW, Hf_sv, La_GW and O. The starting structure and the spin came from an earlier search over sites, shapes and spins, in r²SCAN and HSE06 in our DFT code. HSE06 relaxed it at that spin, aiming at forces under 0.05 eV/Å. Each method was then made self-consistent at that one structure and spin, from HSE06's orbitals. The contact term includes VASP's perturbative term for the core's polarisation at O, which VASP finds with a GGA's potential in every method. It leaves out the frozen core's polarisation at Al, Hf and La. No quadrupole coupling is given for La and Hf, as the field gradient there depends too much on the PAW file or on spin–orbit coupling. The calculation is scalar-relativistic, with no spin–orbit coupling, and so has no g shift and no orbital term. It has no vibrations either. Nuclear spins, moments and abundances are from EasySpin's table, after Stone (IAEA INDC(NDS)-0658 and 0650).", "lab_check": "For nuclei other than transition-metal guests' own, the method passed its check against 73 measured couplings of 45 centres: HSE06's median error in a coupling's size was 7%, with 65 within 30%. DD-PBE0's was 7%, r²SCAN's 10% and PBEsol's 19%. HSE06's median error in 16 measured quadrupole couplings' sizes was 8%, and 58 of 71 centres had the point group of their source's model. Signs weren't checked, and many of the measured values were read from abstracts or from others' tables. Another 8 measured centres have no finished calculation.", "known_error": "In tests in HSE06 on a few centres, the largest coupling of the atom with the most spin changed by up to 7% in a cell twice as large (5 centres, in SiC, AlN, Si₃N₄ and HfO₂), by up to 3% with a higher cutoff and finer grids (9 centres), and by under 1% when relaxed further (10). In the first two of those tests, weaker couplings changed by up to 11% and 6%. All of those were at the Γ point. For five more centres in smaller cells of InGaZnO₄, In₂O₃ and ZnO, three of them at a mean-value point, the higher cutoff and finer grids changed none by over 4%. In narrower gaps the spin reaches further, and the errors are larger: for Se⁺ in Si, in PBEsol, 512 sites on a mesh changed the nearest Si's coupling by about 20%, and a weaker one by over a factor of two. Each PAW file was tested on a few small radicals or free ions, against all-electron X2C in PySCF in the same functional, with the coupling's operator by our own code. Each isotope below has VASP's error in a for the worst test with s-like spin, and for the worst with pure p or d spin, whose a comes from polarisation alone, where there was such a test. Those errors are percentages of the all-electron HSE06 value, and a positive one lies on the side away from zero. With p or d spin, much of r²SCAN's and PBEsol's difference from HSE06 in a is this error in the core's treatment, so b and the atoms' spins compare the functionals more fairly. The field gradients weren't tested in that way. Quadrupole couplings of B, Zn, Ga, Ge and In may be somewhat off. Searching 61 defects again, with three times the random moves, found a lower state at 7 of their 183 stable charges (4%).", "definitions": "Couplings are for H = S·A·I, with the state's whole spin S, and include the sign of the isotope's magnetic moment. The isotropic part a is the contact term. The axial part b is half of the dipolar principal value of largest size, so an axial tensor has a + 2b along its axis and a − b across it. At g = 2, 28.0 MHz splits a line by 1 mT. Vzz is the electric field gradient's principal value of largest size, and η is |Vxx − Vyy|/|Vzz|. In the methods other than HSE06, b and Vzz are from the principal values whose axes lie nearest to HSE06's. An atom's spin is the net spin, in electrons, of all the space that is nearer to it than to any other atom, so a vacancy's is shared among its neighbours. The parts by angular momentum are those within its PAW sphere, which misses much of a diffuse orbital and can take in some of a neighbour's. Places are in Å from the defect's middle. They and the axes are in the Cartesian frame of the primitive cell below. A small v is a vacancy.", "notes": ["In the search this charge was never the lowest, at any Fermi level in the gap, so it would be seen only out of equilibrium, as after light or irradiation.", "The quadrupole coupling of Al may be somewhat too small, through its PAW file."], "structure_in_HSE06": {"in_words": "One Al lies 0.34 Å from a 7-fold site of Hf, with 6 O at 1.85 to 2.22 Å. One La lies 0.35 Å from a 7-fold site of Hf, with 8 O at 2.23 to 3.26 Å. Those two atoms are 3.73 Å apart.", "atoms_as_element_x_y_z_spin": ["Al -1.29 -1.32 0.28 0.00", "La 1.29 1.32 -0.28 0.01", "O 0.37 -2.14 0.35 0.01", "O -0.82 0.14 -0.79 0.48", "O -2.35 -2.59 1.26 0.00", "O -0.54 -0.38 1.82 0.01", "O -2.01 -2.39 -1.27 0.00", "O -2.91 0.00 1.02 0.00", "O 0.34 3.23 0.38 0.00", "O 2.35 -0.10 1.18 0.00", "O 0.69 2.17 -2.39 0.00", "O 2.73 -0.15 -1.61 0.00", "O 2.70 2.60 1.35 0.00", "O 3.13 2.65 -1.41 0.00", "O -2.68 0.16 -1.79 0.48"]}, "spin_on_all_atoms_by_element": {"HSE06": {"Al": 0.0, "Hf": -0.03, "La": 0.01, "O": 1.01}, "DD-PBE0": {"Al": 0.0, "Hf": -0.02, "La": 0.01, "O": 1.01}, "r²SCAN": {"Al": 0.0, "Hf": -0.02, "La": 0.01, "O": 1.01}, "PBEsol": {"Al": 0.0, "Hf": -0.01, "La": 0.02, "O": 1.0}}, "isotopes": {"¹³⁹La": {"I": "7/2", "γ/2π_MHz/T": 6.061, "Q_barn": 0.2, "natural_abundance_percent": 99.91, "tests_on_radicals": {"with pure d spin": "none", "with s-like spin": {"all_electron_a_in_HSE06_MHz": 2920, "VASP's_error_percent": {"HSE06": -8, "r²SCAN": -11, "PBEsol": -17}}, "VASP's_error_in_b_in_HSE06_percent": -2}}, "²⁷Al": {"I": "5/2", "γ/2π_MHz/T": 11.103, "Q_barn": 0.1466, "natural_abundance_percent": 100.0, "tests_on_radicals": {"with s-like spin": {"all_electron_a_in_HSE06_MHz": 640, "VASP's_error_percent": {"HSE06": -1, "r²SCAN": -5, "PBEsol": 0}}, "with pure p spin": {"all_electron_a_in_HSE06_MHz": -118, "VASP's_error_percent": {"HSE06": 4, "r²SCAN": 11, "PBEsol": -4}}, "VASP's_error_in_b_in_HSE06_percent": 0}}, "¹⁷O": {"I": "5/2", "γ/2π_MHz/T": -5.774, "Q_barn": -0.0256, "natural_abundance_percent": 0.038, "tests_on_radicals": {"with s-like spin": {"all_electron_a_in_HSE06_MHz": -275, "VASP's_error_percent": {"HSE06": 3, "r²SCAN": 15, "PBEsol": 6}}, "with pure p spin": {"all_electron_a_in_HSE06_MHz": -58.8, "VASP's_error_percent": {"HSE06": 5, "r²SCAN": 69, "PBEsol": 19}}, "VASP's_error_in_b_in_HSE06_percent": 2}}, "¹⁷⁷Hf": {"I": "7/2", "γ/2π_MHz/T": 1.728, "Q_barn": 3.37, "natural_abundance_percent": 18.6, "tests_on_radicals": {"with pure d spin": "none", "with s-like spin": {"all_electron_a_in_HSE06_MHz": 511, "VASP's_error_percent": {"HSE06": 10, "r²SCAN": 10, "PBEsol": 12}}, "VASP's_error_in_b_in_HSE06_percent": -7}}}, "about_the_shells": "No symmetry was imposed on the runs. The approximate point group has those of the crystal's operations that keep the nearby atoms within 0.07 Å (0.2 Å in a flexible network, if its bonds match), and the main spins and their couplings within 15%, in HSE06 or on a mesh if one was run. Spins and tensors are averaged over it, since the supercell and its k-point often have less symmetry than the defect. Where they split like nuclei by more than that, the group found is too low. A shell is the nuclei of one element that lie about as far from the defect's middle and whose principal values match within about 5% of the largest, by symmetry or by chance. Its values are their mean, and its place, neighbours and axis are those of one of them. Only the defect's own atoms, those with the most spin and the most strongly coupled are given, and none that lies nearly as close to the defect's image in the next cell. The values are for one frozen structure, whose spin can be gathered on fewer atoms than ESR finds. A real centre that hops or tunnels between like distortions shows their average, and one on another of the host's sites may differ.", "approximate_point_group": "C1", "shells": [{"nucleus": "¹³⁹La", "count": 1, "role": "the defect's own", "place_Å": "1.29 1.32 -0.28", "from_the_nearest_atom_with_the_most_spin_Å": 2.47, "neighbours": "8 O at 2.23 to 3.26 Å", "spin_on_each_atom": {"HSE06": 0.013, "DD-PBE0": 0.014, "r²SCAN": 0.015, "PBEsol": 0.017}, "spin_in_its_sphere_in_HSE06": {"s": 0.002, "p": 0.008, "d": 0.002, "f": 0.002}, "isotropic_a_MHz": {"HSE06": 86.1, "DD-PBE0": 86.4, "r²SCAN": 99.7, "PBEsol": 83.3}, "axial_b_MHz": {"HSE06": 20.5, "DD-PBE0": 20.7, "r²SCAN": 22.0, "PBEsol": 23.4}, "principal_values_in_HSE06_MHz": [127, 65.8, 65.3], "axis_of_b_in_HSE06": "0.78 0.59 0.23"}, {"nucleus": "²⁷Al", "count": 1, "role": "the defect's own", "place_Å": "-1.29 -1.32 0.28", "from_the_nearest_atom_with_the_most_spin_Å": 1.87, "neighbours": "6 O at 1.85 to 2.22 Å", "spin_on_each_atom": {"HSE06": -0.004, "DD-PBE0": -0.004, "r²SCAN": -0.004, "PBEsol": -0.003}, "spin_in_its_sphere_in_HSE06": {"s": -0.001, "p": -0.002, "d": -0.001}, "isotropic_a_MHz": {"HSE06": -12.2, "DD-PBE0": -11.8, "r²SCAN": -12.2, "PBEsol": -10.7}, "axial_b_MHz": {"HSE06": 0.83, "DD-PBE0": 0.84, "r²SCAN": 0.77, "PBEsol": 0.82}, "principal_values_in_HSE06_MHz": [-13.3, -12.7, -10.5], "axis_of_b_in_HSE06": "-0.01 0.76 -0.64", "quadrupole_coupling_eQVzz/h_MHz": {"HSE06": -4.33, "DD-PBE0": -4.33, "r²SCAN": -4.26, "PBEsol": -4.34}, "η_in_HSE06": 0.38}, {"nucleus": "¹⁷O", "count": 1, "place_Å": "-2.68 0.16 -1.79", "from_the_nearest_atom_with_the_most_spin_Å": 2.11, "neighbours": "1 O at 2.11 Å and 3 Hf at 2.12 to 2.15 Å", "spin_on_each_atom": {"HSE06": 0.48, "DD-PBE0": 0.477, "r²SCAN": 0.464, "PBEsol": 0.439}, "spin_in_its_sphere_in_HSE06": {"s": 0.012, "p": 0.415}, "isotropic_a_MHz": {"HSE06": -76.2, "DD-PBE0": -72.5, "r²SCAN": -96.8, "PBEsol": -52.6}, "core's_part_of_a_in_HSE06_MHz": 68.0, "axial_b_MHz": {"HSE06": -79.5, "DD-PBE0": -79.0, "r²SCAN": -76.9, "PBEsol": -70.3}, "principal_values_in_HSE06_MHz": [-235, 3.6, 3.12], "axis_of_b_in_HSE06": "0.80 -0.20 0.57", "quadrupole_coupling_eQVzz/h_MHz": {"HSE06": -6.61, "DD-PBE0": -6.56, "r²SCAN": -6.19, "PBEsol": -5.61}, "η_in_HSE06": 0.22}, {"nucleus": "¹⁷O", "count": 1, "role": "the one with the most spin in HSE06", "place_Å": "-0.82 0.14 -0.79", "neighbours": "1 Al at 1.87 Å, 1 O at 2.11 Å, 1 Hf at 2.13 Å and 1 La at 2.47 Å", "spin_on_each_atom": {"HSE06": 0.482, "DD-PBE0": 0.479, "r²SCAN": 0.466, "PBEsol": 0.437}, "spin_in_its_sphere_in_HSE06": {"s": 0.012, "p": 0.412}, "isotropic_a_MHz": {"HSE06": -69.7, "DD-PBE0": -66.2, "r²SCAN": -89.6, "PBEsol": -47.2}, "core's_part_of_a_in_HSE06_MHz": 67.1, "axial_b_MHz": {"HSE06": -78.4, "DD-PBE0": -77.8, "r²SCAN": -75.7, "PBEsol": -68.5}, "principal_values_in_HSE06_MHz": [-226, 9.07, 8.25], "axis_of_b_in_HSE06": "0.92 0.01 0.39", "quadrupole_coupling_eQVzz/h_MHz": {"HSE06": -7.43, "DD-PBE0": -7.34, "r²SCAN": -6.91, "PBEsol": -6.2}, "η_in_HSE06": 0.75}, {"nucleus": "¹⁷⁷Hf", "count": 1, "place_Å": "-0.98 1.08 -2.69", "from_the_nearest_atom_with_the_most_spin_Å": 2.13, "neighbours": "7 O at 2.02 to 2.32 Å", "spin_on_each_atom": {"HSE06": -0.017, "DD-PBE0": -0.016, "r²SCAN": -0.015, "PBEsol": -0.011}, "spin_in_its_sphere_in_HSE06": {"s": -0.001, "p": -0.001, "d": -0.016}, "isotropic_a_MHz": {"HSE06": -23.6, "DD-PBE0": -22.6, "r²SCAN": -21.0, "PBEsol": -16.6}, "axial_b_MHz": {"HSE06": -0.72, "DD-PBE0": -0.7, "r²SCAN": -0.68, "PBEsol": -0.55}, "principal_values_in_HSE06_MHz": [-25.0, -23.5, -22.1]}, {"nucleus": "¹⁷O", "count": 1, "place_Å": "-4.85 -0.40 -3.26", "from_the_nearest_atom_with_the_most_spin_Å": 4.76, "neighbours": "3 Hf at 2.05 to 2.12 Å", "spin_on_each_atom": {"HSE06": 0.018, "DD-PBE0": 0.018, "r²SCAN": 0.022, "PBEsol": 0.028}, "spin_in_its_sphere_in_HSE06": {"s": 0.001, "p": 0.015}, "isotropic_a_MHz": {"HSE06": -4.93, "DD-PBE0": -4.82, "r²SCAN": -6.19, "PBEsol": -4.02}, "core's_part_of_a_in_HSE06_MHz": 2.53, "axial_b_MHz": {"HSE06": -3.26, "DD-PBE0": -3.34, "r²SCAN": -3.99, "PBEsol": -4.52}, "principal_values_in_HSE06_MHz": [-11.5, -1.73, -1.6], "axis_of_b_in_HSE06": "0.77 0.42 0.47", "quadrupole_coupling_eQVzz/h_MHz": {"HSE06": -0.69, "DD-PBE0": -0.65, "r²SCAN": -0.51, "PBEsol": -0.42}, "η_in_HSE06": 0.83}, {"nucleus": "¹⁷⁷Hf", "count": 1, "place_Å": "-3.52 1.51 -0.35", "from_the_nearest_atom_with_the_most_spin_Å": 3.06, "neighbours": "7 O at 2.06 to 2.21 Å", "spin_on_each_atom": {"HSE06": -0.006, "DD-PBE0": -0.005, "r²SCAN": -0.005, "PBEsol": -0.004}, "spin_in_its_sphere_in_HSE06": {"d": -0.005}, "isotropic_a_MHz": {"HSE06": -9.59, "DD-PBE0": -9.34, "r²SCAN": -9.86, "PBEsol": -8.52}, "axial_b_MHz": {"HSE06": -0.45, "DD-PBE0": -0.43, "r²SCAN": -0.46, "PBEsol": -0.36}, "principal_values_in_HSE06_MHz": [-10.5, -9.31, -8.98], "axis_of_b_in_HSE06": "-0.39 0.75 0.54"}, {"nucleus": "¹⁷⁷Hf", "count": 1, "place_Å": "-3.13 -1.52 -2.98", "from_the_nearest_atom_with_the_most_spin_Å": 3.59, "neighbours": "7 O at 2.02 to 2.30 Å", "spin_on_each_atom": {"HSE06": -0.001, "DD-PBE0": -0.001, "r²SCAN": -0.002, "PBEsol": 0.001}, "spin_in_its_sphere_in_HSE06": {"d": -0.002}, "isotropic_a_MHz": {"HSE06": -8.01, "DD-PBE0": -7.8, "r²SCAN": -9.5, "PBEsol": -7.84}, "axial_b_MHz": {"HSE06": 0.7, "DD-PBE0": 0.7, "r²SCAN": 0.61, "PBEsol": 0.65}, "principal_values_in_HSE06_MHz": [-8.97, -8.44, -6.61], "axis_of_b_in_HSE06": "-0.25 0.86 0.44"}], "agreement_between_methods": {"about": "Each is against HSE06. The overlap is 1 − Σ|s − s′|/Σ(|s| + |s′|) over all atoms, and is 1 where their spins are the same. The counts and the mean are over the shells above that have a principal value of 5 MHz or more in HSE06, and the mean is of the changes' sizes, in the principal value whose axis lies nearest to that of HSE06's largest. DD-PBE0 has nearly HSE06's share of exact exchange in this host, so their agreement is little test.", "DD-PBE0": {"overlap_of_the_atoms'_spins": 0.99, "shells_with_the_same_sign_of_a": "8 of 8", "same_strongest_shell": true, "mean_change_in_the_largest_principal_value_percent": 2}, "r²SCAN": {"overlap_of_the_atoms'_spins": 0.97, "shells_with_the_same_sign_of_a": "8 of 8", "same_strongest_shell": true, "mean_change_in_the_largest_principal_value_percent": 10}, "PBEsol": {"overlap_of_the_atoms'_spins": 0.92, "shells_with_the_same_sign_of_a": "8 of 8", "same_strongest_shell": true, "mean_change_in_the_largest_principal_value_percent": 14}}, "host_crystal": {"space_group": "P2_1/c", "primitive_cell_Å": ["5.1136 0.0000 -0.0068", "0.0000 5.1816 0.0000", "-0.8647 0.0000 5.2237"], "supercell_matrix": [[-1, 2, -1], [1, 2, 1], [2, -1, -1]], "nearest_image_Å": 12.4}, "run_times": ["a rough start in PBEsol or PBEsol+U, an HSE06 relaxation, and the couplings in HSE06 and then in the three other methods, in VASP (144 atoms): 11,175 s on 16 vCPUs (Intel Xeon)."]}